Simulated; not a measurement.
{"fragment": "Rh(MeCp)(chd)", "formula": "RhC12H15", "covered_by": "H*, 16 in the cell, or 10.2 a nm²", "abbreviations": {"MeCp": "methylcyclopentadienyl, C6H7", "chd": "1,3-cyclohexadiene, C6H8"}, "face": "Rh(111)", "about": "Part of a network of reactions for the thermal atomic layer deposition of Rh on itself. The slab was cut from the crystal at rev-vdW-DF2's lattice (a = 3.811 Å), and is 6.6 Å thick, with its lowest 50% of atoms held. In rev-vdW-DF2's tests of this slab with Cl, CO and an adatom, a finer k-mesh than the energies' moved an energy of adsorption by up to 0.01 eV (0.6%), a wider cell (where the site was the same) by 0.04 eV (2.1%), and more held layers by 0.06 eV (3.0%), where the percentages are of those energies' mean size. The clean slab has no moment in rev-vdW-DF2, but r²SCAN+rVV10 has a magnetic state that is 3 meV an atom lower, which isn't used.", "method": "Plane-wave PAW DFT in our DFT code. rev-vdW-DF2 made the structures and vibrations, from starts that learned potentials proposed, and r²SCAN+rVV10, optB88-vdW and RPBE are single points on those structures. optB88-vdW is close kin to rev-vdW-DF2, so their agreement shows little. RPBE has no dispersion, so it binds large fragments too weakly, to the slab and to each other. A star marks what is adsorbed. Energies are electronic, with no zero-point energy unless they say so. PET-MAD ran with D3 dispersion. The slab is Rh100, with its lowest 50 atoms held, in a cell of 1.57 nm² by 27.5 Å, with a dipole correction. Its k-mesh is 2×2 shifted for structures and 3×3 for energies, which are extrapolated from a Gaussian smearing of 0.2 eV. Each energy had a search for lower electronic states. rev-vdW-DF2's also tested for a magnet, and the other methods have spin only where it found one. In a bond or a structure the slab's atoms are marked (s) and the layer's (l), and z is from the slab's highest atom under the layer alone. Atoms count as bonded within 1.22 times the sum of their covalent radii plus 0.1 Å, and hollows of different stacking aren't told apart. Wavenumbers are with the slab held still, so by the reduced mass the stretch of a bond to one of its atoms is too low, by up to about half where that atom is much the lighter. The layer is held still too, so the stretch of a heavy atom's bond to one of its light atoms can be several times too low. The layer's copies are spectators, and whatever the equation names is added to them. Every structure has that same count, which stay whole on the slab but are arranged anew, and its energy is taken against the layer alone, as its own search arranged it, which needn't be the lowest way. What is added can squeeze the spectators into the rest of a small cell, which can cost more than on a wide face at this coverage. Only a metal atom that is added, bare or in a complex, may bond to spectators, and not if one of its ligands is their like. Any other bond to one counts as another species, and so as another step. Whether such a layer would form, or last at a process's temperature, isn't tested here.", "the_layer_alone_in_rev-vdW-DF2": {"copies_by_their_bonds": {"H to 3 Rh": 16}}, "known_errors": ["Against 9 binding energies of H, O and small molecules on Ru, Rh and Ir, derived from measurements, the mean absolute error was 0.33 eV (29% of the mean size) in rev-vdW-DF2, 0.49 (43%) in r²SCAN+rVV10, 0.33 (29%) in optB88-vdW and 0.29 (25%) in RPBE. In rev-vdW-DF2, all of them were too strong. RPBE's error is mostly that of NH₃ and two alkanes, which it binds too weakly or not at all. In rev-vdW-DF2, 7 differences between them of over 0.2 eV (0.61 on average) were 25% off, and 100% had the right sign. So rev-vdW-DF2 missed our pass mark (0.2 eV and 25%, with differences under 50% off and 85% right in sign). Trends between faces are barely tested. No measured case had a halogen, a precursor or a large ligand, or was on Mo or a compound.", "In all 26 whole reactions that were checked against tabulated enthalpies (of metal halides, carbonyls and RuO₄), all four methods put the way from the gaseous precursor to the film too far uphill, by a mean 1.6 to 1.9 eV a molecule (47% to 57% of the mean size). Their spread doesn't show this error, and how it's shared among the steps is unknown.", "That check is of clean faces. Among spectators only two values were checked, water's binding among O on Ru and CO's barrier to burning among O on Rh (with 0.44 of a layer, against the measured 0.5), and the mean absolute error was 0.18 eV (20% of the mean size) in rev-vdW-DF2, 0.33 (37%) in r²SCAN+rVV10, 0.18 (21%) in optB88-vdW and 0.27 (30%) in RPBE. These are too few for a pass.", "A lower arrangement may exist. A fragment that is no step's reactant has seldom had such a start.", "Of 161 random states and tops on covered faces, a search twice as long from another seed found one lower by over 0.1 eV for 29 (18%), by 1.12 eV at most, and only a higher one for 25. It found one for 1 of the 2 that had none.", "In 14 random cases with no spin in the narrower cells, VASP's r²SCAN+rVV10 gave the saddles' heights over their two ends within 0.008 eV of this program's on average (1.0% of their mean size), and 0.04 eV at worst."], "search": "The learned potential PET-MAD relaxed 56 starts, and then 32 changes to the lowest. The starts brought the free molecule down onto the layer or into a hole in it, or took its poses from the clean face, so a lower form may lie behind a barrier. Another learned potential relaxed the lowest again. DFT relaxed 5 of the proposed structures.", "reaction": "Rh(MeCp)(chd)(g) → Rh(MeCp)(chd)*", "its_energy_eV": {"covered": {"rev-vdW-DF2": -1.22, "r²SCAN+rVV10": -1.61, "optB88-vdW": -1.28, "RPBE": 0.53, "range": "2.14 eV, 184% of their mean size (0.39 eV without RPBE)", "signs": "differ, but only by RPBE's"}, "clean": {"rev-vdW-DF2": -1.35, "r²SCAN+rVV10": -1.73, "optB88-vdW": -1.36, "RPBE": 0.51}}, "rise_from_the_clean_face_eV": {"rev-vdW-DF2": 0.13, "r²SCAN+rVV10": 0.12, "optB88-vdW": 0.09, "RPBE": 0.02, "range": "0.11 eV, of values near zero (0.04 eV without RPBE)", "signs": "too near zero to tell"}, "in_rev-vdW-DF2": {"bonded": "C to 1 Rh (×2)", "bonded_on_the_clean_face": "C to 1 Rh (×4)", "bonds_to_the_slab_Å": {"C7–Rh(s)": [2.37], "C11–Rh(s)": [2.28]}, "own_bonds_Å": {"Rh1–C6": 2.28, "C2–C6": 1.49, "Rh1–C7": 2.37, "C6–C7": 1.45, "Rh1–C9": 2.24, "C7–C9": 1.46, "Rh1–C11": 2.28, "C9–C11": 1.46, "Rh1–C13": 2.19, "C6–C13": 1.43, "C11–C13": 1.46, "Rh1–C15": 2.1, "Rh1–C17": 2.12, "C15–C17": 1.44, "Rh1–C19": 2.18, "C17–C19": 1.42, "C19–C21": 1.51, "C21–C24": 1.54, "Rh1–C27": 2.14, "C15–C27": 1.43, "C24–C27": 1.51}, "bader_charge_e": 0.27, "bader_charges_e": {"Rh1": 0.47, "C2": 0.03, "C6": -0.05, "C7": -0.13, "C9": -0.17, "C11": -0.15, "C13": -0.1, "C15": -0.09, "C17": -0.08, "C19": -0.08, "C21": 0.06, "C24": 0.06, "C27": -0.06}, "work_function_eV": {"the_layer_alone": 5.46, "with_it": 3.91}, "wavenumbers_cm-1": "28 31 45 50 61 74 75 111 121 139 169 180 249 270 312 331 344 353 384 441 484 514 528 560 594 603 719 760 776 783 810 823 841 845 866 871 888 893 921 947 957 976 979 992 995 1002 1004 1054 1108 1132 1167 1172 1187 1222 1254 1278 1287 1304 1311 1324 1351 1393 1409 1411 1415 1419 1440 1447 1454 2831 2896 2898 2910 2964 2977 2982 3025 3047 3048 3064 3080 3093 3096 3129", "to_the_nearest_spectators_Å": ["H4–H(l) 2.68", "H4–H(l) 2.75", "H12–H(l) 3.07"], "structure_Å": "Rh1 0.00 0.00 4.28; C2 -3.18 0.28 3.27; H3 -3.28 1.21 3.84; H4 -3.84 0.36 2.38; H5 -3.54 -0.56 3.87; C6 -1.77 0.05 2.83; C7 -0.86 1.08 2.35; H8 -1.02 2.15 2.49; C9 0.43 0.45 2.13; H10 1.40 0.99 2.06; C11 0.27 -0.99 2.24; H12 1.09 -1.70 2.36; C13 -1.07 -1.19 2.78; H14 -1.51 -2.16 3.01; C15 -0.42 0.10 6.34; H16 -1.43 0.34 6.68; C17 0.52 1.13 6.00; H18 0.25 2.19 6.04; C19 1.74 0.68 5.41; H20 2.37 1.44 4.94; C21 2.44 -0.57 5.88; H22 3.11 -0.92 5.08; H23 3.11 -0.31 6.73; C24 1.44 -1.67 6.28; H25 1.63 -2.59 5.72; H26 1.55 -1.93 7.35; C27 0.01 -1.22 6.03; H28 -0.74 -2.01 6.08; Rh(s) -1.10 1.10 -0.01; Rh(s) 0.25 -1.25 -0.03; H(l) -3.76 2.61 0.95; H(l) -3.78 -1.99 0.94; H(l) 0.27 -4.30 0.95"}, "run_times": ["a search for a fragment's layers with the learned potential PET-MAD (137 atoms): 1,607 s on 16 vCPUs (AMD EPYC).", "anneals by molecular dynamics, and relaxations with a learned potential, and not DFT (116 atoms): 69 s on one shared H100.", "relaxations with a learned potential, and not DFT, 2 runs (116 to 144 atoms): 1 to 2 s each on one shared H100.", "rev-vdW-DF2 relaxation of a slab in our DFT code, 9 runs (116 to 144 atoms): 57 to 3,048 s each on 16 vCPUs (AMD EPYC, Intel Xeon).", "rev-vdW-DF2 single point on a slab in our DFT code, with a search for lower electronic states, 5 runs (116 to 144 atoms): 74 to 3,272 s each on 16 vCPUs (AMD EPYC, Intel Xeon).", "a search for a fragment's poses with the learned potential PET-MAD (128 atoms): 1,132 s on 16 vCPUs (AMD EPYC).", "a search for a fragment's poses among spectators with the learned potential PET-MAD (144 atoms): 492 s on 16 vCPUs (AMD EPYC).", "r²SCAN+rVV10 single point on a slab in our DFT code, with a search for lower electronic states, 2 runs (116 to 144 atoms): 375 to 533 s each on 16 vCPUs (AMD EPYC).", "optB88-vdW single point on a slab in our DFT code, with a search for lower electronic states, 2 runs (116 to 144 atoms): 119 to 443 s each on 16 vCPUs (AMD EPYC, Intel Xeon).", "RPBE single point on a slab in our DFT code, with a search for lower electronic states, 2 runs (116 to 144 atoms): 104 to 121 s each on 16 vCPUs (AMD EPYC).", "rev-vdW-DF2 force constants of an adsorbate by finite differences in our DFT code, 5 runs (144 atoms): 1,634 to 2,967 s each on 16 vCPUs (AMD EPYC, Intel Xeon)."]}